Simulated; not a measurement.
{"formula": "Ca3La3(BO3)5", "space_group": "P6_3mc", "property": "vacancy", "of": {"defect": "La vacancy", "ends_as": "Ca on La's site beside a vacancy of Ca", "charge": 0}, "method": {"name": "r²SCAN supercell, relaxed in a fixed cell", "program": "dft", "known_error": "In 25 pure metals the vacancy's energy was 0.3 eV from the measured one on average and up to 1.1 eV off, and five vacancies other than O's in compounds with a gap were 0.2 to 1.1 eV too low; no alloy or metallic compound was checked, and of magnetic compounds only two oxides, whose O vacancies were 0.3 and 0.9 eV too high."}, "notes": ["It is in a supercell of 104 atoms that repeats every 10.5 Å.", "In the compound the chemical potential of La is at most its element's, and wherever it is lower, the vacancy costs less by as much.", "Only the neutral defect was calculated, though in a crystal with a gap a charged one may cost less.", "The remaining notes are on the crystal's structure and ground state.", "The gap in r²SCAN is typically 20 to 30% too narrow, by our tests."], "caution": "Some of these results are doubtful; see the notes after them.", "structure": {"cell": {"a": 10.52, "c": 6.393}, "sites": [["Ca", "6c", 0.473, 0.527, 0], ["La", "6c", 0.1563, 0.8437, 0.3202], ["B", "2a", 0, 0, 0.4852], ["B", "2b", "1/3", "2/3", 0.3355], ["B", "6c", 0.1989, 0.8011, 0.7863], ["O", "6c", 0.0754, 0.9246, 0.9786], ["O", "6c", 0.2265, 0.7735, 0.9839], ["O", "6c", 0.4096, 0.5904, 0.3351], ["O", "12d", 0.0724, 0.3738, 0.685]], "relaxed_in": "r²SCAN", "starting_structure": "a measured one from the Crystallography Open Database"}, "values": {"formation_energy_with_its_atom_put_in_its_element_eV": 13.79, "the_same_with_no_atom_moved_eV": 16.14, "element_as": "double hcp La (space group P6_3/mmc)", "change_of_net_moment_muB": null}, "ground_state": {"method": "r²SCAN", "program": "dft", "energy_above_hull_meV_per_atom": 0, "magnetic_order": "none"}, "notes_on_the_results": {"notes": ["Relaxing moves the nearest atoms: 10 O by between 0.08 Å inwards and 0.08 Å outwards. One Ca atom moves into the empty site and leaves its own, so the defect is an antisite beside a vacancy of Ca. The distances that shorten by 0.4 Å or more, to under 3.6 Å, are 1 Ca–Ca from 4.41 to 3.52 Å, 1 Ca–O from 5.13 to 2.44 Å, 1 Ca–O from 4.08 to 2.53 Å, 1 Ca–O from 5.23 to 2.77 Å, 1 Ca–O from 6.15 to 2.78 Å, 1 Ca–O from 4.70 to 2.85 Å and 6 more, which may include new bonds.", "It has no moment in this cell, where both spins share an odd number of electrons equally, though a lone vacancy would have at least one unpaired. A state with 2.5 μB lies 0.36 eV lower in this cell. It was set aside, since it lies higher once each has its estimated correction for band filling. That estimate is rough for such a vacancy, so its moment is unsure. The crystal's gap in r²SCAN is 4.98 eV, and the vacancy leaves 3.0 holes in the valence band or near it. Electrons or holes crowd the band of so small a cell, and an estimate of that, 0.75 eV, has been taken off the energy. Even so, the vacancy's energy can lie 0.5 eV from a lone one's.", "Many real oxides, nitrides and halides trap a hole on one or two anions beside a cation's vacancy, and a functional without exact exchange tends to spread it. So such a vacancy's empty levels may lie much deeper in the gap, and nothing here shows that it is a shallow acceptor.", "A learned potential (PET-OMat) gave DFT its first guess. It also pushed the atoms around this vacancy to look for other minima, and the lowest that it reached in that way led DFT to a higher form. Eight further starting structures for DFT had a new bond between two of the vacancy's anions, or one anion moved into the empty site. Those gave no clearly lower form. The potential also relaxed nearby atoms of other elements into the empty site. Only its lowest result was a further starting structure for DFT, with one Ca moved in from 3.6 Å away. That led to the lowest form. No run began with a new bond between the anions around the site that the Ca left, which might lower the form with the moved Ca. A form with the site still empty could persist behind a barrier, which wasn't calculated. Such a search can miss a still lower form. Also relaxed: the same site from its first guess, 0.14 eV higher (its largest move is O's 0.61 Å); the same site from a starting structure with an anion in the empty site, 0.47 eV higher, but 0.06 eV lower without our estimates for crowded bands (its largest move is O's 2.08 Å and its shortest new contact is O–O at 1.48 Å); the same site from a pushed guess, 0.64 eV higher (its largest move is O's 1.38 Å and its shortest new contact is B–O at 1.43 Å); the same site from a starting structure with an anion in the empty site, 1.21 eV higher; the same site from a starting structure with an anion in the empty site, 1.54 eV higher; the same site from a starting structure with bonded anions, 1.61 eV higher; the same site from a starting structure with an anion in the empty site, 1.96 eV higher. Part of that comparison is only on the relaxation's coarser k-points."]}, "run_times": {"this_property": ["The learned potential PET-OMat, relaxations of a supercell with a vacancy (103 atoms, 1 defect position): 3.3 min on 16 vCPUs (AMD EPYC).", "r²SCAN relaxation in a fixed cell, 22 runs (103 atoms, 2×2×2 k-mesh): from 45 s (8 steps) to 5.4 min (spin-polarised, 13 steps) on 16 vCPUs, summing to 49 min.", "r²SCAN single point, 28 runs: from 20 s (52 atoms, 54 k-points) to 5.3 min (103 atoms, 3×3×3 k-mesh) on 16 vCPUs, summing to 45 min.", "r²SCAN single point (52 atoms, 16 k-points): 30 s on 4 vCPUs (Intel Xeon).", "r²SCAN relaxation in a fixed cell, 3 runs (2×2×2 k-mesh): from 54 s (103 atoms, 6 steps) to 5.5 min (103 atoms, spin-polarised, 11 steps) on 16 vCPUs (Intel Xeon), summing to 7.8 min.", "r²SCAN single point, 4 runs (103 atoms, 2×2×2 k-mesh, spin-polarised): 5.1 to 18 min each on 4 vCPUs (Intel Xeon), summing to 45 min.", "r²SCAN single point (103 atoms, 3×3×3 k-mesh): 1.8 min on 16 vCPUs (Intel Xeon).", "Together these used 32 vCPU-hours.", "Its runs, timed or not, include those on the perfect crystal, but not any shared ones behind its element's energy.", "Besides those, the learned potential PET-OMat, relaxations with an atom of another element moved into the empty site: 26 min on 16 vCPUs (AMD EPYC), for 64 vacancies at once."]}}